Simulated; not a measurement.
{"formula": "MnP2O6", "space_group": "C2/c", "property": "electric field gradients and quadrupole couplings", "method": {"name": "r²SCAN+U (U = 1.7 eV on Mn)", "program": "dft", "known_error": "In our tests on 74 crystals, none a known magnet or with a U, 83 quadrupole couplings lay typically 10% from the measured ones, but small ones can be far off, and in four salts with nearly degenerate d orbitals Fe's Mössbauer splittings were mostly 1.6 to 3 times too large."}, "notes": ["The gradients are for atoms at rest. Vzz is the tensor's principal value of largest size. A coupling is the size of eQVzz/h, for the isotope's tabulated quadrupole moment Q (Stone, IAEA, INDC(NDS)-0833, 2021). A site's number counts its element's sites in the structure's order.", "The gradients are those of the magnetic state, whose order, uneven filling of the orbitals or slight distortion can give a site a gradient or an asymmetry that the structure's symmetry forbids. Where it makes a site's atoms differ, the largest is given. An NQR line leaves out the hyperfine field of that order, which would split it.", "The remaining notes are on the crystal's structure and ground state.", "In our tests on oxides of divalent Mn or Ni, the gap in r²SCAN with a U was mostly too narrow, by up to 1.8 eV.", "r²SCAN+U can choose the wrong magnetic order, or give one to a crystal that really has none."], "caution": "The crystal's structure or ground state is in some doubt; see the notes after the results.", "values": {"sites": {"Mn1": {"Vzz_1e21_V_per_m2": -2.51, "asymmetry": 0.66, "Vzz_axis": "towards a neighbouring O", "isotope": "55Mn", "quadrupole_coupling_size_MHz": 20.0, "highest_NQR_line_MHz": 5.61}, "Mn2": {"Vzz_1e21_V_per_m2": 1.93, "asymmetry": 0.2, "Vzz_axis": "towards a neighbouring O", "isotope": "55Mn", "quadrupole_coupling_size_MHz": 15.4, "highest_NQR_line_MHz": 4.59}, "P1": {"Vzz_1e21_V_per_m2": -7.16, "asymmetry": 0.58}, "P2": {"Vzz_1e21_V_per_m2": -7.08, "asymmetry": 0.7}, "O1": {"Vzz_1e21_V_per_m2": 9.43, "asymmetry": 0.12, "isotope": "17O", "quadrupole_coupling_size_MHz": 5.84, "highest_NQR_line_MHz": 1.75}, "O2": {"Vzz_1e21_V_per_m2": 8.71, "asymmetry": 0.42, "isotope": "17O", "quadrupole_coupling_size_MHz": 5.39, "highest_NQR_line_MHz": 1.57}, "O3": {"Vzz_1e21_V_per_m2": 14.2, "asymmetry": 0.23, "isotope": "17O", "quadrupole_coupling_size_MHz": 8.79, "highest_NQR_line_MHz": 2.61}, "O4": {"Vzz_1e21_V_per_m2": 13.8, "asymmetry": 0.33, "isotope": "17O", "quadrupole_coupling_size_MHz": 8.54, "highest_NQR_line_MHz": 2.51}, "O5": {"Vzz_1e21_V_per_m2": 9.18, "asymmetry": 0.43, "isotope": "17O", "quadrupole_coupling_size_MHz": 5.68, "highest_NQR_line_MHz": 1.65}, "O6": {"Vzz_1e21_V_per_m2": 9.3, "asymmetry": 0.08, "isotope": "17O", "quadrupole_coupling_size_MHz": 5.76, "highest_NQR_line_MHz": 1.72}}}, "structure": {"cell": {"a": 12.113, "b": 8.47, "c": 10.245, "beta": 119.44}, "sites": [["Mn", "4c", 0.25, 0.25, 0], ["Mn", "4e", 0, 0.5442, 0.25], ["P", "8f", 0.0091, 0.2335, 0.4782], ["P", "8f", 0.1938, 0.0069, 0.6943], ["O", "8f", 0.0343, 0.372, 0.4104], ["O", "8f", 0.0455, 0.257, 0.9189], ["O", "8f", 0.0792, 0.1128, 0.1525], ["O", "8f", 0.1378, 0.1354, 0.563], ["O", "8f", 0.2045, 0.423, 0.8229], ["O", "8f", 0.2282, 0.0775, 0.8406]], "relaxed_in": "r²SCAN+U (U = 1.7 eV on Mn)", "starting_structure": "a measured one from the Crystallography Open Database"}, "ground_state": {"method": "r²SCAN+U", "program": "dft", "energy_above_hull_meV_per_atom": 0, "magnetic_order": "ferrimagnetic", "kind_of_order_is_decided_in_this_method": false}, "notes_on_the_results": {"notes": ["By Löwdin's projections, Mn1's d orbitals hold 5.19 electrons, and dxy + dx²−y² − (dxz + dyz)/2 − dz² is −0.01, with z along the axis of Vzz; Mn2's d orbitals hold 5.18 electrons, and dxy + dx²−y² − (dxz + dyz)/2 − dz² is +0.01, with z along the axis of Vzz. These counts move charge from anions to cations, so they compare only between sites with like neighbours, and to about 0.03 electron. A positive imbalance makes Vzz more positive, but uneven p orbitals, which aren't counted, often outweigh it.", "The remaining notes are on the crystal's structure and ground state.", "The magnetic order is undecided, since the lowest states are too close to rank with confidence.", "The gap depends on the order: in r²SCAN+U and on the same k-points, another state, with opposed spins and no net moment, has a gap that is 0.14 eV wider."]}, "run_times": {"this_property": ["r²SCAN+U single point with electric field gradients (36 atoms, 100 k-points, spin-polarised): 80 s on 16 vCPUs (AMD EPYC).", "r²SCAN+U single point (36 atoms, 100 k-points, spin-polarised): 99 s on 16 vCPUs (AMD EPYC).", "Together these used 48 vCPU-minutes."]}}